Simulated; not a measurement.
{"material": "amorphous ZrSiO₄", "nominal_atomic_percent": {"O": 66.67, "Si": 16.67, "Zr": 16.67}, "how_its_cells_were_made": "The learned potential PET-MAD-S 1.6 cooled 6 melts of about 102 atoms (starting temperature 4000 to 4100 K) at 88 to 91 K/ps, with its pressure corrected to DFT's, to 45% of their starting temperature, and then to 300 K in a few ps. VASP, in r²SCAN+rVV10 without spin, then relaxed each glass's atoms and volume at 0 K. Springs kept the hot anions from pairing. So fast a quench leaves more disorder than a real glass has, and the composition may really crystallise or unmix.", "cell": "Number 3 of 6. One cell's values scatter about the glass's.", "atoms_in_the_cell": {"O": 68, "Si": 17, "Zr": 17}, "structure": {"method": "A learned potential's quench, last relaxed in r²SCAN+rVV10 by our DFT code.", "cubic_cell_side_angstrom": 11.045, "positions_angstrom": {"O": [[3.45, 10.48, 9.85], [10.16, 0.2, 8.85], [5.04, 7.92, 1.2], [6.83, 9.13, 5.74], [7.32, 4.26, 10.21], [9.34, 10.17, 6.59], [5.1, 3.15, 5.89], [7.53, 0.75, 5.44], [3.55, 3.85, 7.94], [6.99, 3.82, 3.77], [4.04, 1.47, 8.04], [3.71, 4.66, 10.85], [5.95, 10.85, 3.81], [1.95, 5.82, 5.68], [3.0, 3.75, 4.13], [3.55, 7.94, 5.2], [5.42, 6.23, 9.49], [3.56, 9.94, 2.9], [10.63, 5.13, 6.45], [5.71, 8.18, 3.58], [7.42, 1.7, 2.13], [8.74, 4.89, 7.88], [5.24, 0.44, 1.42], [3.85, 5.84, 2.92], [1.41, 1.52, 3.73], [0.32, 5.03, 3.77], [1.72, 10.62, 7.67], [4.93, 8.87, 8.17], [1.74, 8.1, 7.16], [2.45, 3.39, 1.6], [4.04, 1.47, 3.45], [10.42, 1.18, 0.74], [1.68, 7.45, 2.91], [7.3, 7.66, 10.5], [0.74, 5.72, 0.99], [0.7, 9.76, 10.46], [0.76, 3.22, 5.51], [10.8, 8.75, 8.45], [1.44, 5.7, 8.73], [9.05, 9.62, 10.53], [5.61, 5.96, 5.27], [9.72, 5.97, 10.17], [3.89, 6.58, 7.29], [9.39, 4.74, 1.6], [7.39, 9.15, 1.55], [6.61, 1.75, 10.63], [3.11, 7.59, 9.92], [1.58, 1.34, 9.71], [2.81, 1.64, 5.81], [5.21, 3.11, 1.47], [10.01, 7.38, 3.02], [5.16, 10.96, 6.37], [0.15, 0.86, 6.08], [10.0, 1.77, 3.78], [0.29, 2.88, 8.17], [7.13, 6.94, 7.6], [7.2, 0.28, 8.13], [8.53, 5.51, 5.11], [8.86, 2.98, 5.99], [2.25, 0.41, 1.04], [8.69, 2.31, 9.05], [6.17, 2.94, 8.26], [10.81, 3.83, 10.55], [7.23, 6.59, 2.25], [3.8, 2.0, 10.73], [0.17, 9.65, 2.45], [0.38, 8.71, 4.84], [6.28, 9.88, 10.25]], "Si": [[4.75, 2.86, 7.44], [0.18, 1.87, 4.82], [6.41, 7.97, 2.15], [0.73, 4.84, 5.31], [2.71, 7.11, 6.33], [4.65, 0.07, 2.88], [2.9, 2.15, 4.31], [10.39, 5.16, 0.42], [2.8, 0.74, 10.61], [7.19, 2.81, 9.54], [9.01, 4.58, 6.31], [3.77, 3.31, 0.66], [6.14, 1.78, 1.14], [0.29, 8.26, 3.29], [10.35, 9.8, 9.62], [7.57, 9.2, 10.97], [6.35, 10.6, 5.36]], "Zr": [[10.58, 1.91, 9.98], [5.3, 10.84, 8.37], [1.97, 5.16, 2.49], [3.43, 5.52, 9.08], [1.98, 9.01, 9.06], [5.09, 8.07, 10.14], [8.8, 5.85, 3.14], [0.15, 9.67, 6.54], [5.1, 4.45, 4.28], [7.56, 6.02, 9.31], [7.94, 2.14, 3.97], [3.75, 7.94, 3.18], [5.75, 7.6, 6.45], [10.81, 4.83, 8.64], [1.87, 1.58, 7.54], [8.75, 0.9, 7.23], [0.6, 0.43, 2.03]]}}, "density": {"method": "The volume that VASP's r²SCAN+rVV10 gave after the learned potential's quench.", "known_error": "It was 4% from the measured density (root mean square) in 45 oxide glasses and dense films.", "g_per_cm3": 3.84}, "thermal_conductivity": {"method": "Calculated by the harmonic theory of Allen and Feldman, in r²SCAN+rVV10 without spin, by our plane-wave PAW DFT code. That relaxed the cell's atoms again at its volume, to 0.003 eV/Å, and found its force constants by perturbation theory, at 500 eV and Γ. They were interpolated to 4×4×4 wavevectors, with the long-ranged forces of the Born charges. A mode's diffusivity sums its couplings to the others by the heat flux, and we gave that sum's delta function a Gaussian's standard deviation of 1.3 meV, which is four spacings of the lower half of the modes. The modes have Bose–Einstein statistics, and the structure is frozen at every temperature. Anharmonicity, the long free paths of sound waves, any electrons' heat and a film's interfaces are left out.", "known_error": "It usually reads low, and it failed its check on films. For about 55 bulk oxide glasses at room temperature, it gave a median 0.8 of the measured value, and 0.65 to 1.1 for eight in ten. About a quarter of those were measured as diffusivities, which we multiplied by our own heat capacities. For 19 oxide and nitride films the median was 0.8 too, but that range was 0.5 to 1.6, and it predicted the changes between one laboratory's films no better than assuming none. In–Zn and In–Ga–Zn oxides read 0.45 to 0.75, and no oxide of Hf or Zr could be checked. Other temperatures are nearly unchecked, and the cold values can be much lower still, as Si₃N₄'s was at 100 K.", "cautions": ["Some of these results are doubtful; see the notes after them."], "at_300_k_w_per_m_k": 0.747, "along_x_y_and_z_at_300_k_w_per_m_k": [0.779, 0.694, 0.769], "by_temperature_w_per_m_k": {"100 K": 0.383, "150 K": 0.524, "200 K": 0.622, "250 K": 0.694, "300 K": 0.747, "400 K": 0.82, "500 K": 0.865, "600 K": 0.894}, "notes_on_the_results": {"cautions": ["In this cell, some interpolated modes away from Γ are imaginary, and are left out."]}}, "dielectric_response": {"method": "Perturbation theory in r²SCAN+rVV10 by our DFT code, on a shifted 2×2×2 mesh, with the ions' part from the harmonic modes at Γ. One soft mode can dominate that part in a cell.", "known_error": "These weren't themselves checked against measurements. In 356 oxide cells both constants were a median 2% above those of a method in VASP, whose static constant erred by about 25% against measured oxides. That one was 1.6 to 1.8 times too high for five of nine films with much La or Zr, and only 0.4 to 0.6 of the four highest measured constants, those of Nb₂O₅, SrTa₂O₆, LaLuO₃ and a bismuth borate.", "electronic_dielectric_constant": 3.32, "static_dielectric_constant": 12.0, "mean_born_charges_e": {"O": -2.08, "Si": 3.55, "Zr": 4.78}}, "run_times": ["r²SCAN+rVV10 relaxation, perturbation theory with a field and Allen–Feldman sums in our DFT code (102 atoms): 478 s on 16 vCPUs (AMD EPYC)."]}